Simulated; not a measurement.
{"formula": "Ni2Rh9Cu", "space_group": "P4/mmm", "property": "relaxed structure and formation energy", "method": {"name": "r²SCAN", "program": "dft", "known_error": "On magnetic metals in our tests, it missed measured formation enthalpies by 0.08 eV per atom and volumes by 2% on average. Its competing phases and elements may have used any of our builds. Put on one zero, their energies agreed within 0.13 meV per atom in nine of ten, but about one magnetic run in fifty ended in another state."}, "notes": ["A learned potential took the relaxation's first steps, and DFT finished it. No distortion of lower symmetry was looked for, except any that an order of spins or orbitals brings, so the crystal may be unstable against one.", "The hull is built from a list of measured and predicted phases of these elements, in the same method. Most of those were relaxed by a learned potential and then loosely by DFT, which in a few left the potential's cell as it was.", "In our tests the cohesive energies of 22 transition metals missed by 0.4 eV per atom on average, and a compound carries its elements' errors in proportion.", "The states at the Fermi level are averaged over about 0.1 eV.", "A label such as Rh1 counts that element's sites, in the structure's order.", "The formation energy is relative to ferromagnetic fcc Ni, fcc Rh and fcc Cu.", "Our list of phases has no other structure of this formula, so none was compared.", "r²SCAN can give a metal moments that are too large, or that the real one lacks, and can choose the wrong order."], "structure": {"cell": {"a": 3.752, "c": 11.267}, "sites": [["Ni", "2g", 0, 0, 0.3321], ["Rh", "1c", 0.5, 0.5, 0], ["Rh", "2e", 0, 0.5, 0.5], ["Rh", "2h", 0.5, 0.5, 0.3346], ["Rh", "4i", 0, 0.5, 0.1692], ["Cu", "1a", 0, 0, 0]], "relaxed_in": "r²SCAN", "before_relaxation": {"source": "a calculated one from the Alexandria database", "space_group": "P4/mmm", "cell": {"a": 3.798, "c": 11.405}, "sites": [["Ni", "2g", 0, 0, 0.3326], ["Rh", "1c", 0.5, 0.5, 0], ["Rh", "2e", 0, 0.5, 0.5], ["Rh", "2h", 0.5, 0.5, 0.3345], ["Rh", "4i", 0, 0.5, 0.1691], ["Cu", "1a", 0, 0, 0]]}}, "values": {"formation_energy_eV_per_atom": 0.043, "energy_above_hull_meV_per_atom": 43, "cohesive_energy_eV_per_atom": 5.14, "band_gap_eV": 0.0, "states_at_fermi_level_per_eV_per_atom": 0.95, "unenhanced_sommerfeld_coefficient_mJ_per_K2_per_mol_of_atoms": 2.23, "density_g_per_cm3": 11.59, "volume_Å3_per_atom": 13.21, "magnetic_order": "ferromagnetic", "kind_of_order_is_decided_in_this_method": true, "net_moment_μB_per_formula_unit": 7.09, "dimensions_of_bonding": 3, "is_polar": false, "nearest_neighbours_Å": {"Ni–Rh": 2.62, "Rh–Rh": 2.64, "Rh–Cu": 2.65}, "neighbours": {"Ni": "12 Rh (4 at 2.62, 4 at 2.65 and 4 at 2.66 Å) [cuboctahedron]", "Rh1": "4 Cu at 2.65 Å and 8 Rh at 2.67 Å [cuboctahedron]", "Rh2": "8 Rh (4 at 2.64 and 4 at 2.65 Å) and 4 Ni at 2.66 Å [cuboctahedron]", "Rh3": "8 Rh at 2.64 Å and 4 Ni at 2.65 Å [cuboctahedron]", "Rh4": "2 Ni at 2.62 Å, 8 Rh (2 at 2.64, 4 at 2.65 and 2 at 2.67 Å) and 2 Cu at 2.67 Å [cuboctahedron]", "Cu": "12 Rh (4 at 2.65 and 8 at 2.67 Å) [cuboctahedron]"}, "shortest_distances_of_other_pairs_Å": {"Ni–Cu": 3.74, "Ni–Ni": 3.75, "Cu–Cu": 3.75}, "lowest_mixture_of_other_formulas": [{"formula": "Rh", "share_of_atoms": 0.708}, {"formula": "Ni4Rh", "space_group": "I4/m", "share_of_atoms": 0.208, "formation_energy_eV_per_atom": -0.002, "structure_is_from": "Alexandria"}, {"formula": "Cu", "share_of_atoms": 0.083}], "energy_above_that_mixture_meV_per_atom": 43}, "run_times": {"relaxation_and_ground_state": ["The learned potential PET-OMat, first guess at the structure, which DFT may not use (12 atoms): 8 s on 4 vCPUs (AMD EPYC).", "r²SCAN single point, 15 runs (12 atoms): from 13 s (196 k-points, light settings) to 35 s (196 k-points, spin-polarised, light settings) on 4 vCPUs (Intel Xeon), summing to 6.5 min.", "r²SCAN single point, 4 runs (spin-polarised): from 23 s (24 atoms, 98 k-points, light settings) to 79 s (24 atoms, 392 k-points) on 16 vCPUs (Intel Xeon), summing to 2.7 min.", "r²SCAN relaxation, 6 runs: from 16 s (12 atoms, 256 k-points, 5 steps) to 90 s (24 atoms, 392 k-points, spin-polarised, 4 steps) on 16 vCPUs (Intel Xeon), summing to 3.5 min.", "r²SCAN single point with band energies (12 atoms, 784 k-points, bands at 149 k-points, spin-polarised): 49 s on 16 vCPUs (Intel Xeon).", "Together these used 2.3 vCPU-hours."]}}